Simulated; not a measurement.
{"formula": "Ge4Te3Se", "space_group": "R3m", "property": "self-trapping of a carrier as a small polaron", "of": {"carrier": "hole"}, "method": {"name": "r²SCAN+rVV10 supercell at one k-point, searched from several distortions in PBEsol, with the carrier's self-interaction avoided by taking its energy from an orbital of the distorted, neutral cell and its forces from a run with a twentieth of it", "program": "VASP 6.6.1, with our DFT code for the permittivities", "known_error": "In 34 cases in oxides and halides, of which only three were free holes, it agreed with measurement on whether a carrier traps itself."}, "notes": ["A starting distortion around a single atom was calculated for Te, Ge and Se.", "The values leave out spin–orbit coupling.", "The remaining notes are on the crystal's structure and ground state.", "The ground state's two gaps alone don't show whether spin–orbit coupling has inverted the bands."], "caution": "The crystal's structure or ground state is in some doubt; see the notes after the results.", "values": {"trapping_energy_eV": 0.0}, "structure": {"cell": {"a": 8.236, "c": 10.785}, "sites": [["Ge", "3a", 0, 0, 0], ["Ge", "9b", 0.1575, 0.8425, 0.3335], ["Te", "9b", 0.1664, 0.8336, 0.802], ["Se", "3a", 0, 0, 0.4559]], "relaxed_in": "r²SCAN+rVV10", "starting_structure": "an ordered model of a disordered alloy, made by putting other elements into a structure from the Materials Project or the Crystallography Open Database and relaxing it with the learned potential PET-OMat"}, "ground_state": {"method": "r²SCAN+rVV10", "program": "our DFT code", "energy_above_hull_meV_per_atom": 47, "magnetic_order": "none"}, "notes_on_the_results": {"notes": ["The supercell has 48 atoms, and its images lie 10.2 Å apart. In that cell, at one mean-value k-point, away from Γ, VASP relaxed six starting distortions with PBEsol, in which none bound the hole, and then the likeliest of them with r²SCAN+rVV10. In r²SCAN+rVV10, at that k-point, the undistorted cell's highest filled orbital is 55% on Te, 36% on Ge and 9% on Se, counting only what lies within spheres about the atoms.", "No self-trapped hole was found. From the likeliest starting structure it spread too far to count as localised in both functionals, even when the forces that it exerts on the atoms were artificially increased. So the trapping energy is given as 0. A large polaron, wider than the cell, isn't ruled out.", "The remaining notes are on the crystal's structure and ground state.", "In r²SCAN+rVV10, a gap as narrow as this crystal's is often half the real one, or less."]}, "run_times": {"this_property": ["Our DFT code, r²SCAN single point, 2 runs (8 atoms): 6 s (54 k-points) and 7 s (196 k-points) on 4 vCPUs (AMD EPYC).", "Our DFT code, r²SCAN single point with band energies, 3 runs (8 atoms, 108 k-points): from 9 s (bands at 28 k-points) to 20 s (bands at 101 k-points) on 4 vCPUs (AMD EPYC), summing to 40 s.", "Our DFT code, r²SCAN DFPT permittivity and Born charges with their ground state (8 atoms, 50 k-points): 2.4 min on 4 vCPUs (AMD EPYC).", "Our DFT code, r²SCAN DFPT Γ-point phonons with their ground state (8 atoms, 50 k-points): 22 s on 16 vCPUs (AMD EPYC)."]}}